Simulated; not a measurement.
{"formula": "BaYB12", "space_group": "Fm-3m", "property": "Bader charges", "method": {"name": "r²SCAN, with Bader's analysis of the density", "program": "our DFT code", "known_error": "In our tests on over 100 crystals, our DFT code's and VASP's mean charges of an element differed by 0.01 e in the median, and by about 0.3 e at most, in perchlorates, where our DFT code's match a calculation with all the electrons."}, "notes": ["A Bader charge is not an oxidation state: in a salt it's usually smaller, and in an alloy it also counts how the atoms share the space.", "Our own script averages the atoms' charges, and gives any maximum of the density on a bond between two like atoms of a non-metal or metalloid to those atoms.", "Electrons between the atoms, as in an electride, count as an atom's unless the density has a maximum there."], "structure": {"cell": {"a": 8.347}, "sites": [["Ba", "4a", 0, 0, 0], ["Y", "4b", 0.5, 0.5, 0.5], ["B", "48g", 0.1008, 0.25, 0.25]], "relaxed_in": "r²SCAN", "starting_structure": "a calculated one from the Alexandria database"}, "values": {"mean_charges_e": {"Ba": 1.36, "Y": 1.98, "B": -0.28}, "mean_basin_volumes_Å3": {"Ba": 20.9, "Y": 15.8, "B": 9.1}}, "ground_state": {"method": "r²SCAN", "program": "our DFT code", "energy_above_hull_meV_per_atom": 9, "magnetic_order": "none"}, "notes_on_the_results": {"notes": ["The remaining notes are on the crystal's structure and ground state.", "The crystal lies 9 meV per atom above another structure of this formula, one built by analogy with a form of BaLaB₁₂, in space group P4/mmm."]}, "run_times": {"this_property": ["Our DFT code, r²SCAN single point with Bader charges (14 atoms, 9×9×9 k-mesh): 18 s on 4 vCPUs (Intel Xeon)."]}}